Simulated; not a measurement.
{"material": "ZrW₂ on Si(111)", "family": "metallic compounds on silicon and germanium", "design": {"semiconductor": "Si", "face": "(111)", "contact": "ZrW2"}, "name": "ZrW₂ on Si(111)", "semiconductor": "Si", "semiconductor_face": "(111)", "contact": "ZrW2", "contact_structure": "relaxed from COD 1540828", "contact_space_group": "Fd-3m", "spin": "none, so any magnetic order is left out", "terminating_element": null, "segregated_element": null, "method": "Periodic cells of alternating semiconductor and contact, each with two interfaces and its own orientation of the contact, which takes the strain. The learned potential PET-MAD chose each cell's endings and arrangement. Our DFT code then relaxed all but the semiconductor's middle in r²SCAN (PAW, 480 eV). A barrier joins r²SCAN's Fermi level to the bulk's HSE06 band edges through the electrostatic potential in that middle, with spin–orbit coupling in the valence edge. It and the interface energy are means of the cell's two interfaces. The interface energy is against the bulk semiconductor and the strained contact, whose strain energy is the learned potential's, at the chemical potentials given, and against the pure element for any added atoms. A relaxation has settled once its forces are under 0.12 eV/Å and the next step promises under 0.03 eV, or once they are under 0.35 eV/Å and two steps have gained under 0.03 eV.", "check_against_measurements": {"summary": "This method failed its comparison with measurements on such contacts. Against published barriers of 12 compound contacts on Si and Ge, half of them sputtered nitrides and most with one reading, it was 0.30 eV off (root mean square). The difference between two contacts was 0.36 eV off, which is worse than the 0.26 eV of predicting none, and had the right sign in only 7 of 18 pairs that differ by 0.2 eV or more. Three of the nitrides, including the worst miss, had an amorphous layer at the interface, which the calculation lacks, but it fails without them too. SiGe and interface energies are unchecked. So these values are this method's, and aren't known to be a real contact's.", "properties": {}}, "notes": ["every interface is clean and at 0 K; the search lets the outer 3 to 4 Å of each crystal mix, which for a reactive metal can take up most or all of the contact, as that may be only 11 Å thick", "the search is short and can miss the lowest arrangement, and the barriers have no image lowering or band bending", "the k-mesh is shifted to leave out the zone's centre, so states at a band's very edge aren't sampled; a negative barrier means that the Fermi level lies in the band, and its size is rough", "VASP supplied the band edges' small steps from the k-mesh to the true extrema, and the spin–orbit shift"], "caution": "Some of these results are doubtful; see the notes after them.", "electron_barrier_eV": 0.31, "hole_barrier_eV": 0.81, "hse06_band_gap_eV": 1.12, "interface_energy_J_per_m2": 0.01, "values_are": "means over the cells", "cells_without_a_result": 0, "barrier_standard_error_eV": 0.08, "barrier_standard_error_is": "from the 0.14 eV by which such a contact's cells usually scatter", "chemical_potentials_against_the_elements_eV": {"Si": 0.0, "Zr": -0.21, "W": -0.1}, "cells": [{"contact_face": "(111)", "contact_strains_percent": [-5.7, -5.7], "area_angstrom2": 89.7, "formula": "Si109W52Zr33", "electron_barrier_eV": 0.37, "hole_barrier_eV": 0.74, "interface_energy_J_per_m2": -0.03, "rough_electron_barriers_at_the_semiconductors_upper_and_lower_faces_from_the_field_in_its_middle_eV": [0.44, 0.31], "depth_of_the_deepest_atom_whose_bonding_differs_from_the_bulks_angstrom": 4.0, "k_mesh": [4, 4, 1], "largest_force_eV_per_angstrom": 0.047, "relaxation_settled": true, "thickest_mixed_layer_angstrom": 3.2, "contact_atoms": 85, "contact_atoms_over_3.6_angstrom_from_the_semiconductors": 51, "structure_from_the_learned_potential": {"lattice_angstrom": [[-1.923, 9.993, 0.0], [-7.693, -6.662, 0.0], [1.294, 6.489, 39.574]], "species": ["W", "W", "W", "W", "W", "W", "W", "W", "W", "W", "W", "W", "Zr", "Zr", "Zr", "Zr", "Si", "Si", "W", "W", "W", "W", "Zr", "Zr", "Si", "Si", "Si", "Si", "Si", "Si", "Si", "Zr", "Si", "Si", "Si", "Si", "Zr", "Si", "Si", "Si", "Si", "Si", "Si", "Si", "Si", "Si", "Si", "Si", "Si", "Si", "Si", "Si", "Si", "Si", "Si", "Si", "Si", "Si", "Si", "Si", "Si", "Si", "Si", "Si", "Si", "Si", "Si", "Si", "Si", "Si", "Si", "Si", "Si", "Si", "Si", "Si", "Si", "Si", "Si", "Si", "Si", "Si", "Si", "Si", "Si", "Si", "Si", "Si", "Si", "Si", "Si", "Si", "Si", "Si", "Si", "Si", "Si", "Si", "Si", "Si", "Si", "Si", "Si", "Si", "Si", "Si", "Si", "Si", "Si", "Si", "Si", "Si", "Si", "Si", "Si", "Si", "Si", "Si", "Si", "Si", "Si", "Si", "Zr", "Si", "Si", "Si", "Zr", "Si", "Si", "Si", "Si", "Si", "Si", "Si", "Zr", "Zr", "Zr", "W", "W", "W", "W", "Si", "Zr", "Zr", "Zr", "Zr", "W", "W", "W", "W", "W", "W", "W", "W", "W", "W", "W", "W", "Zr", "Zr", "Zr", "Zr", "W", "W", "W", "W", "Zr", "Zr", "Zr", "Zr", "W", "W", "W", "W", "W", "W", "W", "W", "W", "W", "W", "W", "Zr", "Zr", "Zr", "Zr", "W", "W", "W", "W", "Zr", "Zr", "Zr", "Zr"], "cartesian_positions_angstrom": [[-6.269, 5.399, -15.367], [-1.451, 3.751, -15.358], [-4.323, 7.101, -15.369], [-4.827, -2.053, -15.334], [-1.934, 6.266, -15.334], [-7.205, -1.233, -15.283], [-0.971, 1.259, -15.275], [-2.408, 8.758, -15.263], [-3.384, 2.082, -15.235], [-8.183, 3.745, -15.255], [-5.787, 2.906, -15.195], [-5.307, 0.426, -15.168], [-2.92, -0.464, -13.574], [-3.846, 4.649, -13.576], [-6.707, -3.679, -13.514], [-7.747, 1.135, -13.471], [-3.841, -3.214, -13.28], [-1.02, 5.138, -13.129], [-1.907, 2.606, -12.944], [-6.632, 4.158, -12.898], [-2.951, 7.203, -12.858], [-5.767, -1.114, -12.703], [-7.684, -6.536, -12.598], [-4.812, 1.799, -12.322], [-2.377, 0.99, -11.182], [-7.283, 2.527, -11.097], [-1.95, -1.309, -11.086], [-8.18, -3.88, -10.968], [-5.975, -4.952, -10.973], [-6.908, 0.179, -10.86], [-3.127, 5.756, -10.772], [-3.852, -3.268, -10.737], [-2.929, 3.427, -10.692], [-4.224, -0.432, -10.669], [-6.426, -2.444, -10.633], [-5.325, 3.991, -10.576], [-1.619, 7.876, -10.094], [-0.256, 0.594, -10.032], [-3.793, 6.574, -8.419], [-7.519, -0.067, -8.392], [-2.002, 3.267, -8.388], [-5.747, -3.26, -8.328], [-3.906, -0.052, -8.294], [-5.745, 3.406, -8.284], [-9.596, 3.306, -7.89], [-7.733, -2.253, -7.526], [-3.794, -2.24, -7.484], [-5.741, 1.159, -7.477], [-2.007, 1.086, -7.456], [-7.64, 4.511, -7.45], [-3.813, 4.43, -7.428], [-1.862, 7.648, -7.432], [-7.693, -2.221, -5.104], [-1.923, 7.773, -5.104], [-5.77, 1.11, -5.104], [-7.693, 4.442, -5.104], [-1.923, 1.11, -5.104], [-3.846, 4.442, -5.104], [-3.846, -2.221, -5.104], [-5.77, -1.11, -4.318], [-7.693, 2.221, -4.318], [-3.846, 2.221, -4.318], [-5.77, 5.552, -4.318], [-7.693, -4.442, -4.318], [-1.923, 5.552, -4.318], [-1.923, -1.11, -4.318], [-5.77, -1.11, -1.963], [-7.693, 2.221, -1.963], [-3.846, 2.221, -1.963], [-5.77, 5.552, -1.963], [-7.693, -4.442, -1.963], [-1.923, 5.552, -1.963], [-1.923, -1.11, -1.963], [-3.846, 0.0, -1.178], [-5.77, 3.331, -1.178], [-1.923, 3.331, -1.178], [-3.846, 6.662, -1.178], [-5.77, -3.331, -1.178], [-7.693, 0.0, -1.178], [-1.923, 9.993, -1.178], [-3.846, 0.0, 1.178], [-5.77, 3.331, 1.178], [-1.923, 3.331, 1.178], [-3.846, 6.662, 1.178], [-5.77, -3.331, 1.178], [-7.693, 0.0, 1.178], [-1.923, 9.993, 1.178], [-1.923, 1.11, 1.963], [-3.846, 4.442, 1.963], [-7.693, -2.221, 1.963], [-1.923, 7.773, 1.963], [-3.846, -2.221, 1.963], [-5.77, 1.11, 1.963], [-7.693, 4.442, 1.963], [-1.923, 1.11, 4.318], [-3.846, 4.442, 4.318], [-7.693, -2.221, 4.318], [-1.923, 7.773, 4.318], [-3.846, -2.221, 4.318], [-5.77, 1.11, 4.318], [-7.693, 4.442, 4.318], [-7.693, -4.442, 5.104], [-1.923, 5.552, 5.104], [-5.77, -1.11, 5.104], [-7.693, 2.221, 5.104], [-1.923, -1.11, 5.104], [-3.846, 2.221, 5.104], [-5.77, 5.552, 5.104], [-5.813, 5.61, 7.382], [-7.695, 2.276, 7.375], [-7.693, -4.532, 7.477], [-5.809, -1.099, 7.479], [-1.921, 5.564, 7.517], [-3.78, 2.246, 7.514], [-1.93, -1.086, 7.532], [-5.762, 3.345, 8.108], [-7.703, 0.122, 8.21], [-3.87, 6.674, 8.33], [-1.803, 3.34, 8.343], [-5.883, -3.326, 8.332], [-3.907, 0.013, 8.34], [-9.536, 3.241, 8.448], [-5.844, 5.429, 9.954], [-7.459, 0.822, 10.482], [-7.923, 3.759, 10.592], [-4.888, -0.059, 10.577], [-5.367, 2.573, 10.706], [-1.302, 3.54, 10.704], [-2.146, 8.642, 10.737], [-3.418, 4.522, 10.785], [-6.272, -3.882, 10.817], [-6.884, -1.437, 10.859], [-3.953, 7.043, 10.859], [-2.503, -0.525, 10.944], [-0.648, 1.089, 12.16], [-1.59, 6.104, 12.193], [-4.441, -2.239, 12.229], [-8.146, 2.214, 12.616], [-3.665, 0.692, 12.739], [-4.549, 5.439, 12.776], [-7.417, -2.838, 12.765], [-5.444, 2.768, 13.195], [-7.312, 4.909, 13.327], [-2.657, 3.296, 13.353], [-6.382, 0.026, 13.387], [-3.495, 8.316, 13.421], [-9.29, 3.306, 15.012], [-8.812, 0.808, 15.032], [-2.075, 0.806, 15.054], [-5.929, -2.525, 15.05], [-3.038, 5.811, 15.059], [-7.852, -4.195, 15.048], [-3.997, -0.861, 15.064], [-5.446, 6.646, 15.069], [-8.338, -1.693, 15.059], [-6.922, 2.466, 15.2], [-4.473, 1.62, 15.225], [-4.968, 4.163, 15.244], [-2.547, 3.308, 16.824], [-6.418, -0.044, 16.819], [-3.514, 8.306, 16.805], [-7.388, 4.98, 16.814], [-4.486, -2.248, 17.384], [-0.64, 1.085, 17.37], [-5.45, 2.747, 17.472], [-1.602, 6.078, 17.377], [-3.512, 0.509, 17.974], [-7.37, -2.802, 17.943], [-4.48, 5.548, 17.977], [-8.354, 2.189, 17.958], [-3.04, -1.968, 19.704], [-6.895, -5.301, 19.672], [-4.002, 3.028, 19.705], [-7.854, -0.304, 19.684], [-5.446, -1.14, 19.691], [-1.597, 2.191, 19.676], [-6.413, 3.864, 19.707], [-2.562, 7.195, 19.698], [-4.967, -3.63, 19.686], [-1.121, -0.306, 19.696], [-5.931, 1.356, 19.712], [-2.079, 4.699, 19.681], [-3.525, 0.508, 21.436], [-7.364, -2.791, 21.409], [-4.482, 5.547, 21.44], [-8.344, 2.185, 21.424], [-7.37, 4.972, 21.958], [-3.528, 8.302, 22.026], [-6.41, -0.026, 21.984], [-2.564, 3.305, 21.944], [-4.475, -2.249, 22.601], [-0.646, 1.071, 22.56], [-5.449, 2.75, 22.574], [-1.61, 6.095, 22.578]]}, "structure_relaxed_in_r2scan": {"lattice_angstrom": [[-1.923, 9.993, 0.0], [-7.693, -6.662, 0.0], [1.278, 6.456, 39.624]], "species": ["W", "W", "W", "W", "W", "W", "W", "W", "W", "W", "W", "W", "Zr", "Zr", "Zr", "Zr", "Si", "Si", "W", "W", "W", "W", "Zr", "Zr", "Si", "Si", "Si", "Si", "Si", "Si", "Si", "Zr", "Si", "Si", "Si", "Si", "Zr", "Si", "Si", "Si", "Si", "Si", "Si", "Si", "Si", "Si", "Si", "Si", "Si", "Si", "Si", "Si", "Si", "Si", "Si", "Si", "Si", "Si", "Si", "Si", "Si", "Si", "Si", "Si", "Si", "Si", "Si", "Si", "Si", "Si", "Si", "Si", "Si", "Si", "Si", "Si", "Si", "Si", "Si", "Si", "Si", "Si", "Si", "Si", "Si", "Si", "Si", "Si", "Si", "Si", "Si", "Si", "Si", "Si", "Si", "Si", "Si", "Si", "Si", "Si", "Si", "Si", "Si", "Si", "Si", "Si", "Si", "Si", "Si", "Si", "Si", "Si", "Si", "Si", "Si", "Si", "Si", "Si", "Si", "Si", "Si", "Si", "Zr", "Si", "Si", "Si", "Zr", "Si", "Si", "Si", "Si", "Si", "Si", "Si", "Zr", "Zr", "Zr", "W", "W", "W", "W", "Si", "Zr", "Zr", "Zr", "Zr", "W", "W", "W", "W", "W", "W", "W", "W", "W", "W", "W", "W", "Zr", "Zr", "Zr", "Zr", "W", "W", "W", "W", "Zr", "Zr", "Zr", "Zr", "W", "W", "W", "W", "W", "W", "W", "W", "W", "W", "W", "W", "Zr", "Zr", "Zr", "Zr", "W", "W", "W", "W", "Zr", "Zr", "Zr", "Zr"], "cartesian_positions_angstrom": [[-6.263, 5.438, -15.349], [-1.446, 3.787, -15.326], [-4.307, 7.146, -15.349], [-4.822, -2.006, -15.321], [-1.924, 6.308, -15.309], [-7.203, -1.189, -15.255], [-0.966, 1.299, -15.247], [-2.391, 8.797, -15.23], [-3.37, 2.128, -15.22], [-8.17, 3.785, -15.219], [-5.778, 2.953, -15.183], [-5.292, 0.473, -15.165], [-2.918, -0.428, -13.551], [-3.847, 4.692, -13.577], [-6.684, -3.634, -13.471], [-7.734, 1.185, -13.421], [-3.825, -3.168, -13.268], [-1.027, 5.176, -13.096], [-1.881, 2.636, -12.903], [-6.622, 4.192, -12.859], [-2.943, 7.263, -12.841], [-5.754, -1.044, -12.727], [-7.664, -6.493, -12.587], [-4.802, 1.881, -12.332], [-2.407, 1.024, -11.138], [-7.292, 2.593, -11.004], [-1.942, -1.271, -11.049], [-8.179, -3.846, -10.883], [-5.96, -4.921, -10.907], [-6.847, 0.252, -10.828], [-3.167, 5.802, -10.779], [-3.876, -3.228, -10.725], [-2.939, 3.477, -10.682], [-4.253, -0.381, -10.654], [-6.402, -2.364, -10.66], [-5.302, 4.054, -10.548], [-1.624, 7.892, -10.07], [-0.362, 0.562, -10.007], [-3.817, 6.573, -8.431], [-7.506, -0.096, -8.412], [-1.974, 3.27, -8.403], [-5.75, -3.334, -8.372], [-3.916, -0.074, -8.279], [-5.762, 3.377, -8.3], [-9.594, 3.277, -7.863], [-7.696, -2.277, -7.531], [-3.81, -2.272, -7.492], [-5.751, 1.139, -7.471], [-2.002, 1.083, -7.462], [-7.64, 4.482, -7.432], [-3.815, 4.421, -7.44], [-1.867, 7.621, -7.434], [-7.693, -2.221, -5.104], [-1.923, 7.773, -5.104], [-5.77, 1.11, -5.104], [-7.693, 4.442, -5.104], [-1.923, 1.11, -5.104], [-3.846, 4.442, -5.104], [-3.846, -2.221, -5.104], [-5.77, -1.11, -4.318], [-7.693, 2.221, -4.318], [-3.846, 2.221, -4.318], [-5.77, 5.552, -4.318], [-7.693, -4.442, -4.318], [-1.923, 5.552, -4.318], [-1.923, -1.11, -4.318], [-5.77, -1.11, -1.963], [-7.693, 2.221, -1.963], [-3.846, 2.221, -1.963], [-5.77, 5.552, -1.963], [-7.693, -4.442, -1.963], [-1.923, 5.552, -1.963], [-1.923, -1.11, -1.963], [-3.846, 0.0, -1.178], [-5.77, 3.331, -1.178], [-1.923, 3.331, -1.178], [-3.846, 6.662, -1.178], [-5.77, -3.331, -1.178], [-7.693, 0.0, -1.178], [-1.923, 9.993, -1.178], [-3.846, 0.0, 1.178], [-5.77, 3.331, 1.178], [-1.923, 3.331, 1.178], [-3.846, 6.662, 1.178], [-5.77, -3.331, 1.178], [-7.693, 0.0, 1.178], [-1.923, 9.993, 1.178], [-1.923, 1.11, 1.963], [-3.846, 4.442, 1.963], [-7.693, -2.221, 1.963], [-1.923, 7.773, 1.963], [-3.846, -2.221, 1.963], [-5.77, 1.11, 1.963], [-7.693, 4.442, 1.963], [-1.923, 1.11, 4.318], [-3.846, 4.442, 4.318], [-7.693, -2.221, 4.318], [-1.923, 7.773, 4.318], [-3.846, -2.221, 4.318], [-5.77, 1.11, 4.318], [-7.693, 4.442, 4.318], [-7.693, -4.442, 5.104], [-1.923, 5.552, 5.104], [-5.77, -1.11, 5.104], [-7.693, 2.221, 5.104], [-1.923, -1.11, 5.104], [-3.846, 2.221, 5.104], [-5.77, 5.552, 5.104], [-5.827, 5.594, 7.378], [-7.669, 2.238, 7.37], [-7.676, -4.549, 7.473], [-5.776, -1.104, 7.489], [-1.909, 5.538, 7.52], [-3.763, 2.216, 7.509], [-1.903, -1.128, 7.507], [-5.743, 3.32, 8.111], [-7.686, 0.087, 8.235], [-3.853, 6.642, 8.352], [-1.792, 3.307, 8.345], [-5.881, -3.324, 8.343], [-3.851, -0.01, 8.365], [-9.505, 3.218, 8.424], [-5.842, 5.414, 9.967], [-7.492, 0.822, 10.515], [-7.982, 3.755, 10.582], [-4.914, 0.013, 10.583], [-5.482, 2.608, 10.71], [-1.385, 3.523, 10.725], [-2.165, 8.645, 10.718], [-3.453, 4.511, 10.817], [-6.306, -3.886, 10.776], [-6.862, -1.414, 10.824], [-3.976, 7.084, 10.834], [-2.515, -0.495, 10.882], [-0.671, 1.089, 12.213], [-1.63, 6.115, 12.262], [-4.453, -2.207, 12.264], [-8.195, 2.23, 12.64], [-3.646, 0.707, 12.719], [-4.556, 5.503, 12.78], [-7.44, -2.833, 12.744], [-5.452, 2.769, 13.184], [-7.336, 4.93, 13.317], [-2.675, 3.314, 13.381], [-6.405, 0.049, 13.373], [-3.515, 8.336, 13.416], [-9.306, 3.319, 15.044], [-8.829, 0.816, 15.058], [-2.097, 0.823, 15.069], [-5.952, -2.507, 15.052], [-3.057, 5.824, 15.086], [-7.864, -4.183, 15.055], [-4.021, -0.848, 15.077], [-5.471, 6.658, 15.089], [-8.354, -1.686, 15.069], [-6.937, 2.474, 15.202], [-4.492, 1.63, 15.228], [-4.984, 4.18, 15.231], [-2.569, 3.31, 16.832], [-6.427, -0.031, 16.833], [-3.536, 8.318, 16.834], [-7.399, 4.986, 16.822], [-4.495, -2.237, 17.415], [-0.649, 1.09, 17.407], [-5.463, 2.759, 17.496], [-1.621, 6.09, 17.413], [-3.527, 0.527, 18.006], [-7.378, -2.785, 17.963], [-4.491, 5.555, 18.002], [-8.354, 2.202, 18.0], [-3.05, -1.962, 19.746], [-6.902, -5.292, 19.714], [-4.014, 3.036, 19.744], [-7.862, -0.295, 19.729], [-5.459, -1.132, 19.733], [-1.609, 2.2, 19.71], [-6.421, 3.873, 19.746], [-2.573, 7.2, 19.739], [-4.978, -3.622, 19.718], [-1.131, -0.294, 19.744], [-5.938, 1.367, 19.759], [-2.088, 4.702, 19.71], [-3.535, 0.514, 21.488], [-7.373, -2.794, 21.455], [-4.495, 5.543, 21.481], [-8.349, 2.19, 21.484], [-7.377, 4.983, 22.01], [-3.534, 8.309, 22.071], [-6.416, -0.025, 22.045], [-2.572, 3.316, 21.991], [-4.482, -2.24, 22.664], [-0.65, 1.093, 22.634], [-5.456, 2.764, 22.654], [-1.612, 6.1, 22.636]]}}, {"contact_face": "(111)", "contact_strains_percent": [-5.7, -5.7], "area_angstrom2": 89.7, "formula": "Si109W52Zr36", "electron_barrier_eV": 0.25, "hole_barrier_eV": 0.87, "interface_energy_J_per_m2": 0.0, "rough_electron_barriers_at_the_semiconductors_upper_and_lower_faces_from_the_field_in_its_middle_eV": [0.19, 0.31], "k_mesh": [4, 4, 1], "largest_force_eV_per_angstrom": 0.098, "relaxation_settled": true, "thickest_mixed_layer_angstrom": 1.9, "contact_atoms": 88, "contact_atoms_over_3.6_angstrom_from_the_semiconductors": 60, "structure_from_the_learned_potential": {"lattice_angstrom": [[-1.923, 9.993, 0.0], [-7.693, -6.662, 0.0], [-1.601, 2.271, 40.322]], "species": ["W", "W", "W", "W", "W", "W", "W", "W", "W", "W", "W", "W", "Zr", "Zr", "Zr", "Zr", "W", "W", "W", "W", "Zr", "Zr", "Zr", "Zr", "Si", "Si", "Si", "Si", "Si", "Si", "Si", "Si", "Si", "Si", "Si", "Zr", "Si", "Si", "Zr", "Si", "Si", "Si", "Si", "Si", "Si", "Si", "Si", "Si", "Si", "Si", "Si", "Si", "Si", "Si", "Si", "Si", "Si", "Si", "Si", "Si", "Si", "Si", "Si", "Si", "Si", "Si", "Si", "Si", "Si", "Si", "Si", "Si", "Si", "Si", "Si", "Si", "Si", "Si", "Si", "Si", "Si", "Si", "Si", "Si", "Si", "Si", "Si", "Si", "Si", "Si", "Si", "Si", "Si", "Si", "Si", "Si", "Si", "Si", "Si", "Si", "Si", "Si", "Si", "Si", "Si", "Si", "Si", "Si", "Si", "Si", "Si", "Si", "Si", "Si", "Si", "Si", "Si", "Si", "Si", "Si", "Si", "Si", "Si", "Zr", "Si", "Zr", "Si", "Si", "Si", "Si", "Si", "Si", "Si", "Si", "Si", "Si", "Si", "Zr", "Zr", "Zr", "Zr", "W", "W", "W", "W", "Zr", "Zr", "Zr", "Zr", "W", "W", "W", "W", "W", "W", "W", "W", "W", "W", "W", "W", "Zr", "Zr", "Zr", "Zr", "W", "W", "W", "W", "Zr", "Zr", "Zr", "Zr", "W", "W", "W", "W", "W", "W", "W", "W", "W", "W", "W", "W", "Zr", "Zr", "Zr", "Zr", "W", "W", "W", "W", "Zr", "Zr", "Zr", "Zr"], "cartesian_positions_angstrom": [[-3.319, 2.816, -15.751], [-4.282, 7.812, -15.752], [-3.801, 5.317, -15.749], [-2.842, 0.326, -15.744], [-1.378, 4.476, -15.74], [-2.348, 9.482, -15.74], [-5.245, 1.158, -15.722], [-7.644, 1.984, -15.717], [-7.16, -0.522, -15.714], [-8.119, 4.484, -15.692], [-6.206, 6.152, -15.696], [-6.672, -3.014, -15.679], [-5.742, 3.667, -14.037], [-1.892, 6.976, -14.026], [-0.885, 1.97, -14.014], [-4.765, -1.328, -14.002], [-2.78, 4.211, -13.485], [-1.87, -0.809, -13.469], [-6.752, 0.817, -13.4], [-5.698, -4.115, -13.322], [-3.796, 1.453, -12.89], [-4.779, 6.452, -12.855], [-8.588, 3.058, -12.797], [-7.629, -1.902, -12.73], [-4.353, 3.947, -11.616], [-6.145, 2.328, -11.554], [-1.518, 0.678, -11.5], [-2.272, 5.604, -11.465], [-2.803, 8.096, -11.427], [-7.263, -4.375, -11.412], [-3.341, -1.015, -11.421], [-5.596, -0.156, -11.357], [-1.909, 3.083, -11.343], [-5.24, -2.623, -11.331], [-8.114, 0.476, -11.164], [-6.683, 4.752, -10.529], [-4.119, 6.359, -10.263], [-9.264, 3.465, -10.23], [-4.09, 2.029, -9.71], [-7.752, 0.088, -8.566], [-5.734, -3.324, -8.519], [-1.948, 3.309, -8.442], [-5.832, 3.363, -8.141], [-3.847, -0.119, -8.239], [-3.866, 6.63, -8.028], [-0.036, 0.011, -8.003], [-7.693, -2.184, -7.689], [-5.848, 1.059, -7.502], [-7.728, 4.541, -7.437], [-1.891, 7.739, -7.446], [-1.999, 1.146, -7.436], [-3.829, 4.37, -7.42], [-3.922, -2.291, -7.427], [-7.693, -2.221, -5.104], [-1.923, 7.773, -5.104], [-5.77, 1.11, -5.104], [-7.693, 4.442, -5.104], [-1.923, 1.11, -5.104], [-3.846, 4.442, -5.104], [-3.846, -2.221, -5.104], [-5.77, -1.11, -4.318], [-7.693, 2.221, -4.318], [-3.846, 2.221, -4.318], [-5.77, 5.552, -4.318], [-7.693, -4.442, -4.318], [-1.923, 5.552, -4.318], [-1.923, -1.11, -4.318], [-5.77, -1.11, -1.963], [-7.693, 2.221, -1.963], [-3.846, 2.221, -1.963], [-5.77, 5.552, -1.963], [-7.693, -4.442, -1.963], [-1.923, 5.552, -1.963], [-1.923, -1.11, -1.963], [-3.846, 0.0, -1.178], [-5.77, 3.331, -1.178], [-1.923, 3.331, -1.178], [-3.846, 6.662, -1.178], [-5.77, -3.331, -1.178], [-7.693, 0.0, -1.178], [-1.923, 9.993, -1.178], [-3.846, 0.0, 1.178], [-5.77, 3.331, 1.178], [-1.923, 3.331, 1.178], [-3.846, 6.662, 1.178], [-5.77, -3.331, 1.178], [-7.693, 0.0, 1.178], [-1.923, 9.993, 1.178], [-1.923, 1.11, 1.963], [-3.846, 4.442, 1.963], [-7.693, -2.221, 1.963], [-1.923, 7.773, 1.963], [-3.846, -2.221, 1.963], [-5.77, 1.11, 1.963], [-7.693, 4.442, 1.963], [-1.923, 1.11, 4.318], [-3.846, 4.442, 4.318], [-7.693, -2.221, 4.318], [-1.923, 7.773, 4.318], [-3.846, -2.221, 4.318], [-5.77, 1.11, 4.318], [-7.693, 4.442, 4.318], [-7.693, -4.442, 5.104], [-1.923, 5.552, 5.104], [-5.77, -1.11, 5.104], [-7.693, 2.221, 5.104], [-1.923, -1.11, 5.104], [-3.846, 2.221, 5.104], [-5.77, 5.552, 5.104], [-5.703, 5.697, 7.398], [-5.807, -1.009, 7.439], [-7.824, -4.421, 7.437], [-3.876, 2.225, 7.457], [-7.834, 2.236, 7.471], [-2.031, 5.396, 7.486], [-1.881, -1.03, 7.604], [-5.83, -3.29, 7.842], [-5.83, 3.452, 7.966], [-7.865, -0.159, 8.32], [-3.878, 0.031, 8.383], [-3.749, 6.727, 8.415], [-7.644, -6.51, 8.467], [-2.016, 3.197, 8.536], [-6.078, 1.361, 9.524], [-5.561, -3.429, 10.055], [-5.066, 5.06, 10.253], [-7.43, -5.836, 10.925], [-8.18, -0.659, 10.969], [-3.927, 0.087, 10.96], [-2.928, 6.766, 10.985], [-1.943, 1.858, 10.962], [-8.67, 1.701, 11.096], [-3.524, -2.352, 11.13], [-7.72, -3.303, 11.164], [-5.808, -1.44, 11.248], [-4.467, 2.685, 11.269], [-6.803, 3.37, 11.292], [-2.48, 4.298, 12.367], [-1.56, -0.754, 12.417], [-5.422, -4.134, 12.595], [-6.32, 0.925, 12.6], [-4.411, 6.441, 13.018], [-3.385, 1.435, 13.083], [-7.349, -1.829, 13.143], [-8.379, 3.148, 13.136], [-1.54, 7.034, 13.682], [-0.604, 2.046, 13.698], [-4.423, -1.335, 13.723], [-5.376, 3.713, 13.73], [-3.468, 5.363, 15.364], [-3.949, 7.848, 15.366], [-5.871, 6.19, 15.398], [-2.988, 2.867, 15.383], [-2.511, 0.356, 15.392], [-4.904, 1.203, 15.405], [-1.073, 4.531, 15.409], [-6.83, -0.459, 15.424], [-2.04, 9.521, 15.413], [-7.309, 2.035, 15.421], [-6.354, -2.97, 15.432], [-7.801, 4.53, 15.428], [-5.388, 3.699, 17.136], [-1.552, 7.027, 17.127], [-4.427, -1.304, 17.133], [-0.594, 2.032, 17.134], [-1.549, -0.746, 17.688], [-5.396, -4.077, 17.716], [-2.508, 4.253, 17.689], [-6.355, 0.921, 17.713], [-3.472, 1.478, 18.268], [-7.32, -1.853, 18.282], [-4.43, 6.474, 18.263], [-8.281, 3.142, 18.28], [-1.069, 0.643, 19.995], [-4.914, -2.686, 20.001], [-2.029, 5.641, 19.997], [-5.876, 2.31, 20.0], [-2.989, -1.021, 19.991], [-6.84, -4.352, 20.008], [-3.95, 3.977, 19.992], [-7.802, 0.644, 20.01], [-2.51, 8.139, 19.997], [-6.356, 4.809, 20.002], [-1.548, 3.144, 20.001], [-5.395, -0.188, 20.005], [-3.472, 1.479, 21.718], [-7.321, -1.852, 21.741], [-4.433, 6.474, 21.716], [-8.283, 3.143, 21.731], [-1.549, 7.029, 22.31], [-5.396, 3.701, 22.291], [-0.588, 2.032, 22.302], [-4.436, -1.297, 22.295], [-1.548, -0.742, 22.859], [-5.405, -4.07, 22.866], [-2.502, 4.255, 22.868], [-6.365, 0.924, 22.876]]}, "structure_relaxed_in_r2scan": {"lattice_angstrom": [[-1.923, 9.993, 0.0], [-7.693, -6.662, 0.0], [-1.589, 2.274, 40.37]], "species": ["W", "W", "W", "W", "W", "W", "W", "W", "W", "W", "W", "W", "Zr", "Zr", "Zr", "Zr", "W", "W", "W", "W", "Zr", "Zr", "Zr", "Zr", "Si", "Si", "Si", "Si", "Si", "Si", "Si", "Si", "Si", "Si", "Si", "Zr", "Si", "Si", "Zr", "Si", "Si", "Si", "Si", "Si", "Si", "Si", "Si", "Si", "Si", "Si", "Si", "Si", "Si", "Si", "Si", "Si", "Si", "Si", "Si", "Si", "Si", "Si", "Si", "Si", "Si", "Si", "Si", "Si", "Si", "Si", "Si", "Si", "Si", "Si", "Si", "Si", "Si", "Si", "Si", "Si", "Si", "Si", "Si", "Si", "Si", "Si", "Si", "Si", "Si", "Si", "Si", "Si", "Si", "Si", "Si", "Si", "Si", "Si", "Si", "Si", "Si", "Si", "Si", "Si", "Si", "Si", "Si", "Si", "Si", "Si", "Si", "Si", "Si", "Si", "Si", "Si", "Si", "Si", "Si", "Si", "Si", "Si", "Si", "Zr", "Si", "Zr", "Si", "Si", "Si", "Si", "Si", "Si", "Si", "Si", "Si", "Si", "Si", "Zr", "Zr", "Zr", "Zr", "W", "W", "W", "W", "Zr", "Zr", "Zr", "Zr", "W", "W", "W", "W", "W", "W", "W", "W", "W", "W", "W", "W", "Zr", "Zr", "Zr", "Zr", "W", "W", "W", "W", "Zr", "Zr", "Zr", "Zr", "W", "W", "W", "W", "W", "W", "W", "W", "W", "W", "W", "W", "Zr", "Zr", "Zr", "Zr", "W", "W", "W", "W", "Zr", "Zr", "Zr", "Zr"], "cartesian_positions_angstrom": [[-3.318, 2.831, -15.746], [-4.284, 7.831, -15.752], [-3.806, 5.328, -15.752], [-2.842, 0.338, -15.757], [-1.385, 4.489, -15.747], [-2.355, 9.499, -15.749], [-5.249, 1.169, -15.726], [-7.643, 1.999, -15.715], [-7.169, -0.504, -15.71], [-8.117, 4.496, -15.685], [-6.209, 6.168, -15.699], [-6.676, -2.999, -15.683], [-5.734, 3.679, -14.037], [-1.896, 6.996, -14.047], [-0.889, 1.992, -14.025], [-4.76, -1.31, -14.017], [-2.781, 4.216, -13.454], [-1.871, -0.798, -13.442], [-6.743, 0.814, -13.367], [-5.703, -4.088, -13.29], [-3.802, 1.448, -12.923], [-4.776, 6.448, -12.9], [-8.578, 3.07, -12.84], [-7.632, -1.876, -12.785], [-4.359, 3.925, -11.578], [-6.12, 2.335, -11.524], [-1.517, 0.722, -11.474], [-2.26, 5.621, -11.436], [-2.787, 8.082, -11.409], [-7.286, -4.357, -11.381], [-3.322, -1.002, -11.378], [-5.563, -0.114, -11.257], [-1.903, 3.085, -11.291], [-5.179, -2.577, -11.296], [-8.141, 0.464, -11.129], [-6.714, 4.74, -10.54], [-4.121, 6.327, -10.255], [-9.273, 3.421, -10.224], [-4.075, 1.998, -9.68], [-7.734, 0.07, -8.594], [-5.756, -3.34, -8.542], [-1.946, 3.304, -8.44], [-5.84, 3.336, -8.143], [-3.873, -0.144, -8.227], [-3.879, 6.623, -8.023], [-0.045, -0.025, -7.99], [-7.69, -2.197, -7.693], [-5.844, 1.04, -7.484], [-7.738, 4.513, -7.434], [-1.883, 7.702, -7.445], [-2.01, 1.119, -7.452], [-3.849, 4.361, -7.421], [-3.94, -2.314, -7.426], [-7.693, -2.221, -5.104], [-1.923, 7.773, -5.104], [-5.77, 1.11, -5.104], [-7.693, 4.442, -5.104], [-1.923, 1.11, -5.104], [-3.846, 4.442, -5.104], [-3.846, -2.221, -5.104], [-5.77, -1.11, -4.318], [-7.693, 2.221, -4.318], [-3.846, 2.221, -4.318], [-5.77, 5.552, -4.318], [-7.693, -4.442, -4.318], [-1.923, 5.552, -4.318], [-1.923, -1.11, -4.318], [-5.77, -1.11, -1.963], [-7.693, 2.221, -1.963], [-3.846, 2.221, -1.963], [-5.77, 5.552, -1.963], [-7.693, -4.442, -1.963], [-1.923, 5.552, -1.963], [-1.923, -1.11, -1.963], [-3.846, 0.0, -1.178], [-5.77, 3.331, -1.178], [-1.923, 3.331, -1.178], [-3.846, 6.662, -1.178], [-5.77, -3.331, -1.178], [-7.693, 0.0, -1.178], [-1.923, 9.993, -1.178], [-3.846, 0.0, 1.178], [-5.77, 3.331, 1.178], [-1.923, 3.331, 1.178], [-3.846, 6.662, 1.178], [-5.77, -3.331, 1.178], [-7.693, 0.0, 1.178], [-1.923, 9.993, 1.178], [-1.923, 1.11, 1.963], [-3.846, 4.442, 1.963], [-7.693, -2.221, 1.963], [-1.923, 7.773, 1.963], [-3.846, -2.221, 1.963], [-5.77, 1.11, 1.963], [-7.693, 4.442, 1.963], [-1.923, 1.11, 4.318], [-3.846, 4.442, 4.318], [-7.693, -2.221, 4.318], [-1.923, 7.773, 4.318], [-3.846, -2.221, 4.318], [-5.77, 1.11, 4.318], [-7.693, 4.442, 4.318], [-7.693, -4.442, 5.104], [-1.923, 5.552, 5.104], [-5.77, -1.11, 5.104], [-7.693, 2.221, 5.104], [-1.923, -1.11, 5.104], [-3.846, 2.221, 5.104], [-5.77, 5.552, 5.104], [-5.707, 5.662, 7.393], [-5.809, -1.056, 7.45], [-7.845, -4.467, 7.439], [-3.91, 2.196, 7.447], [-7.856, 2.185, 7.454], [-2.068, 5.37, 7.512], [-1.863, -1.037, 7.592], [-5.844, -3.341, 7.823], [-5.869, 3.405, 7.942], [-7.888, -0.213, 8.312], [-3.858, -0.005, 8.39], [-3.74, 6.755, 8.458], [-7.622, -6.552, 8.496], [-2.057, 3.133, 8.558], [-6.088, 1.288, 9.484], [-5.585, -3.386, 10.041], [-5.122, 5.117, 10.208], [-7.442, -5.797, 10.862], [-8.189, -0.631, 10.908], [-3.89, 0.082, 10.932], [-2.886, 6.76, 10.91], [-1.917, 1.902, 10.829], [-8.63, 1.73, 10.976], [-3.509, -2.312, 11.068], [-7.712, -3.284, 11.12], [-5.784, -1.384, 11.201], [-4.498, 2.714, 11.16], [-6.799, 3.38, 11.224], [-2.494, 4.318, 12.393], [-1.54, -0.726, 12.468], [-5.4, -4.108, 12.6], [-6.33, 0.947, 12.611], [-4.39, 6.483, 12.966], [-3.368, 1.498, 13.0], [-7.349, -1.8, 13.096], [-8.387, 3.164, 13.072], [-1.543, 7.06, 13.663], [-0.593, 2.071, 13.689], [-4.411, -1.294, 13.707], [-5.377, 3.735, 13.671], [-3.467, 5.392, 15.342], [-3.944, 7.882, 15.35], [-5.862, 6.212, 15.364], [-2.979, 2.894, 15.345], [-2.509, 0.381, 15.365], [-4.896, 1.232, 15.377], [-1.066, 4.561, 15.386], [-6.827, -0.435, 15.405], [-2.025, 9.55, 15.387], [-7.301, 2.069, 15.396], [-6.349, -2.938, 15.415], [-7.796, 4.556, 15.393], [-5.377, 3.729, 17.107], [-1.548, 7.054, 17.108], [-4.419, -1.277, 17.113], [-0.587, 2.055, 17.114], [-1.543, -0.724, 17.697], [-5.391, -4.055, 17.714], [-2.501, 4.273, 17.694], [-6.351, 0.943, 17.719], [-3.469, 1.498, 18.257], [-7.316, -1.836, 18.28], [-4.427, 6.491, 18.261], [-8.272, 3.159, 18.272], [-1.062, 0.663, 20.008], [-4.908, -2.667, 20.015], [-2.025, 5.662, 20.008], [-5.871, 2.332, 20.009], [-2.985, -1.0, 20.005], [-6.834, -4.331, 20.015], [-3.945, 3.996, 20.005], [-7.796, 0.666, 20.019], [-2.506, 8.159, 20.012], [-6.351, 4.831, 20.009], [-1.543, 3.163, 20.008], [-5.39, -0.169, 20.011], [-3.465, 1.503, 21.74], [-7.312, -1.831, 21.764], [-4.426, 6.497, 21.742], [-8.272, 3.167, 21.761], [-1.542, 7.049, 22.327], [-5.389, 3.72, 22.307], [-0.58, 2.052, 22.319], [-4.43, -1.277, 22.31], [-1.543, -0.726, 22.905], [-5.399, -4.053, 22.909], [-2.493, 4.269, 22.909], [-6.358, 0.939, 22.913]]}}, {"contact_face": "(111)", "contact_strains_percent": [6.9, 6.9], "area_angstrom2": 115.3, "formula": "Si134W52Zr36", "electron_barrier_eV": 0.29, "hole_barrier_eV": 0.83, "interface_energy_J_per_m2": 0.05, "depth_of_the_deepest_atom_whose_bonding_differs_from_the_bulks_angstrom": 4.0, "k_mesh": [4, 4, 1], "largest_force_eV_per_angstrom": 0.046, "relaxation_settled": true, "thickest_mixed_layer_angstrom": 3.5, "contact_atoms": 88, "contact_atoms_over_3.6_angstrom_from_the_semiconductors": 57, "structure_from_the_learned_potential": {"lattice_angstrom": [[11.539, 0.0, 0.0], [-5.77, 9.993, 0.0], [-4.7, -0.333, 38.006]], "species": ["W", "W", "W", "W", "W", "W", "W", "W", "W", "W", "W", "W", "Zr", "Zr", "Zr", "Zr", "W", "W", "W", "W", "Zr", "Zr", "Zr", "Zr", "Si", "Si", "Si", "Si", "Si", "Si", "Si", "Si", "Si", "Zr", "Zr", "Si", "Si", "Si", "Si", "Si", "Si", "Si", "Si", "Si", "Si", "Si", "Si", "Si", "Si", "Si", "Si", "Si", "Si", "Si", "Si", "Si", "Si", "Si", "Si", "Si", "Si", "Si", "Si", "Si", "Si", "Si", "Si", "Si", "Si", "Si", "Si", "Si", "Si", "Si", "Si", "Si", "Si", "Si", "Si", "Si", "Si", "Si", "Si", "Si", "Si", "Si", "Si", "Si", "Si", "Si", "Si", "Si", "Si", "Si", "Si", "Si", "Si", "Si", "Si", "Si", "Si", "Si", "Si", "Si", "Si", "Si", "Si", "Si", "Si", "Si", "Si", "Si", "Si", "Si", "Si", "Si", "Si", "Si", "Si", "Si", "Si", "Si", "Si", "Si", "Si", "Si", "Si", "Si", "Si", "Si", "Si", "Si", "Si", "Si", "Si", "Si", "Si", "Si", "Si", "Si", "Si", "Si", "Si", "Zr", "Si", "Si", "Si", "Zr", "Si", "Si", "Si", "Si", "Si", "Si", "Si", "Si", "Si", "Si", "Si", "Si", "W", "Zr", "Zr", "Zr", "Zr", "W", "W", "Si", "W", "Si", "Zr", "Zr", "Zr", "Zr", "W", "W", "W", "W", "W", "W", "W", "W", "W", "W", "W", "W", "Zr", "Zr", "Zr", "Zr", "W", "W", "W", "W", "Zr", "Zr", "Zr", "Zr", "W", "W", "W", "W", "W", "W", "W", "W", "W", "W", "W", "W", "Zr", "Zr", "Zr", "Zr", "W", "W", "W", "W", "Zr", "Zr", "Zr", "Zr"], "cartesian_positions_angstrom": [[5.425, 3.766, -14.38], [2.523, 3.756, -14.37], [1.093, 6.237, -14.366], [-0.295, 8.73, -14.361], [3.976, 1.269, -14.353], [6.847, 6.252, -14.352], [2.571, 8.778, -14.342], [-3.272, 8.74, -14.337], [5.4, 8.768, -14.324], [8.314, 3.742, -14.302], [-0.389, 3.738, -14.295], [9.733, 1.287, -14.277], [3.916, 6.22, -12.956], [-1.797, 6.295, -12.854], [1.055, 1.266, -12.842], [6.819, 1.26, -12.846], [-1.78, 9.592, -12.412], [1.048, 4.56, -12.248], [6.843, 4.608, -12.219], [3.97, 9.615, -12.14], [3.958, 2.944, -11.862], [1.167, 7.915, -11.851], [6.769, 7.899, -11.776], [9.712, 2.994, -11.497], [5.085, 5.382, -10.669], [-0.322, 5.802, -10.6], [3.879, 7.611, -10.606], [2.566, 0.363, -10.57], [-3.194, 5.669, -10.57], [6.636, 2.736, -10.534], [7.982, 0.524, -10.528], [1.351, 2.789, -10.491], [-0.099, 0.476, -10.468], [-1.881, 7.96, -10.071], [2.444, 5.352, -9.946], [-1.888, 3.307, -8.538], [-3.789, 6.6, -8.371], [0.032, 6.627, -8.328], [3.791, 0.082, -8.302], [5.929, 3.242, -8.306], [3.956, 6.798, -8.256], [7.724, 0.034, -8.253], [11.514, 0.07, -8.185], [1.86, 3.288, -8.178], [3.958, 4.417, -7.566], [7.81, 4.396, -7.477], [1.952, 7.788, -7.488], [5.892, 7.811, -7.481], [-0.075, 4.423, -7.459], [5.777, 1.078, -7.451], [9.6, 1.185, -7.429], [-1.93, 7.792, -7.43], [1.911, 1.099, -7.39], [7.693, 4.442, -5.104], [5.77, 7.773, -5.104], [9.616, 1.11, -5.104], [0.0, 4.442, -5.104], [-1.923, 7.773, -5.104], [1.923, 1.11, -5.104], [3.846, 4.442, -5.104], [1.923, 7.773, -5.104], [5.77, 1.11, -5.104], [-1.923, 5.552, -4.318], [-3.846, 8.883, -4.318], [0.0, 2.221, -4.318], [1.923, 5.552, -4.318], [0.0, 8.883, -4.318], [3.846, 2.221, -4.318], [5.77, 5.552, -4.318], [3.846, 8.883, -4.318], [7.693, 2.221, -4.318], [-1.923, 5.552, -1.963], [-3.846, 8.883, -1.963], [0.0, 2.221, -1.963], [1.923, 5.552, -1.963], [0.0, 8.883, -1.963], [3.846, 2.221, -1.963], [5.77, 5.552, -1.963], [3.846, 8.883, -1.963], [7.693, 2.221, -1.963], [0.0, 6.662, -1.178], [-1.923, 9.993, -1.178], [1.923, 3.331, -1.178], [3.846, 6.662, -1.178], [1.923, 9.993, -1.178], [5.77, 3.331, -1.178], [-3.846, 6.662, -1.178], [0.0, 0.0, -1.178], [-1.923, 3.331, -1.178], [0.0, 6.662, 1.178], [-1.923, 9.993, 1.178], [1.923, 3.331, 1.178], [3.846, 6.662, 1.178], [1.923, 9.993, 1.178], [5.77, 3.331, 1.178], [-3.846, 6.662, 1.178], [5.77, 9.993, 1.178], [-1.923, 3.331, 1.178], [1.923, 7.773, 1.963], [5.77, 1.11, 1.963], [3.846, 4.442, 1.963], [5.77, 7.773, 1.963], [9.616, 1.11, 1.963], [7.693, 4.442, 1.963], [-1.923, 7.773, 1.963], [1.923, 1.11, 1.963], [0.0, 4.442, 1.963], [1.923, 7.773, 4.318], [5.77, 1.11, 4.318], [3.846, 4.442, 4.318], [5.77, 7.773, 4.318], [9.616, 1.11, 4.318], [7.693, 4.442, 4.318], [-1.923, 7.773, 4.318], [1.923, 1.11, 4.318], [0.0, 4.442, 4.318], [3.846, 8.883, 5.104], [7.693, 2.221, 5.104], [5.77, 5.552, 5.104], [-3.846, 8.883, 5.104], [0.0, 2.221, 5.104], [-1.923, 5.552, 5.104], [0.0, 8.883, 5.104], [3.846, 2.221, 5.104], [1.923, 5.552, 5.104], [3.886, 8.972, 7.396], [-0.027, 8.906, 7.437], [1.925, 5.521, 7.456], [5.826, 5.514, 7.443], [-1.982, 5.524, 7.486], [7.74, 2.273, 7.493], [3.918, 2.216, 7.49], [-0.1, 2.234, 7.513], [-3.86, 8.876, 7.495], [3.899, 6.738, 7.994], [-0.027, 6.657, 8.071], [7.702, 0.014, 8.094], [1.905, 3.214, 8.201], [3.831, -0.003, 8.283], [-0.009, 0.03, 8.362], [7.673, 6.635, 8.372], [5.868, 3.32, 8.455], [-1.966, 3.379, 8.53], [3.793, 4.574, 9.626], [4.527, 7.111, 10.216], [0.105, 6.587, 10.33], [8.047, -0.033, 10.344], [-4.549, 8.291, 10.46], [1.65, 2.709, 10.54], [3.751, 0.067, 10.645], [-0.266, 0.562, 10.748], [-2.138, 3.666, 11.035], [6.161, 3.389, 11.198], [0.185, 4.328, 11.181], [5.878, 0.911, 11.224], [8.034, 5.947, 11.278], [-1.898, 7.796, 11.281], [2.589, 6.318, 11.494], [1.112, 8.332, 11.582], [3.777, 2.904, 11.602], [3.75, 8.679, 11.905], [5.214, 5.758, 12.555], [2.037, 0.904, 12.603], [8.02, 1.186, 12.77], [-0.647, 6.103, 12.922], [2.177, 4.29, 13.02], [7.906, 4.253, 13.06], [5.988, 8.529, 13.0], [-0.686, 9.298, 13.142], [10.677, 0.551, 13.112], [-0.725, 3.04, 13.656], [-3.374, 7.435, 13.735], [5.086, 2.491, 13.805], [2.134, 7.535, 13.941], [3.626, 5.046, 15.187], [3.585, 0.108, 15.2], [0.682, 0.074, 15.153], [6.504, 5.067, 15.222], [5.062, 7.505, 15.157], [2.152, 2.607, 15.189], [6.502, 0.103, 15.267], [-2.155, 5.109, 15.287], [0.778, 5.099, 15.287], [7.93, 2.653, 15.275], [9.363, 0.1, 15.244], [-0.703, 7.633, 15.331], [-0.72, 2.597, 16.823], [-3.61, 7.577, 16.85], [5.039, 2.584, 16.87], [2.148, 7.567, 16.935], [5.046, 5.924, 17.316], [7.944, 0.924, 17.344], [-0.713, 5.921, 17.372], [2.149, 0.924, 17.296], [7.924, 4.253, 17.842], [5.048, 9.247, 17.767], [2.166, 4.234, 17.831], [-0.739, 9.264, 17.854], [5.045, 4.25, 19.45], [2.167, 9.258, 19.461], [-0.725, 4.242, 19.447], [-3.618, 9.258, 19.431], [3.62, 6.75, 19.445], [6.488, 1.76, 19.462], [-2.176, 6.76, 19.456], [0.722, 1.746, 19.427], [6.484, 6.756, 19.436], [9.376, 1.754, 19.444], [0.72, 6.755, 19.471], [3.593, 1.753, 19.445], [7.92, 4.25, 21.052], [5.047, 9.251, 21.041], [2.167, 4.249, 21.052], [-0.724, 9.265, 21.068], [2.154, 7.588, 21.558], [5.037, 2.587, 21.572], [-3.597, 7.589, 21.547], [-0.72, 2.594, 21.539], [5.041, 5.912, 22.023], [7.917, 0.926, 22.038], [-0.727, 5.925, 21.999], [2.169, 0.929, 22.026]]}, "structure_relaxed_in_r2scan": {"lattice_angstrom": [[11.539, 0.0, 0.0], [-5.77, 9.993, 0.0], [-4.679, -0.351, 37.916]], "species": ["W", "W", "W", "W", "W", "W", "W", "W", "W", "W", "W", "W", "Zr", "Zr", "Zr", "Zr", "W", "W", "W", "W", "Zr", "Zr", "Zr", "Zr", "Si", "Si", "Si", "Si", "Si", "Si", "Si", "Si", "Si", "Zr", "Zr", "Si", "Si", "Si", "Si", "Si", "Si", "Si", "Si", "Si", "Si", "Si", "Si", "Si", "Si", "Si", "Si", "Si", "Si", "Si", "Si", "Si", "Si", "Si", "Si", "Si", "Si", "Si", "Si", "Si", "Si", "Si", "Si", "Si", "Si", "Si", "Si", "Si", "Si", "Si", "Si", "Si", "Si", "Si", "Si", "Si", "Si", "Si", "Si", "Si", "Si", "Si", "Si", "Si", "Si", "Si", "Si", "Si", "Si", "Si", "Si", "Si", "Si", "Si", "Si", "Si", "Si", "Si", "Si", "Si", "Si", "Si", "Si", "Si", "Si", "Si", "Si", "Si", "Si", "Si", "Si", "Si", "Si", "Si", "Si", "Si", "Si", "Si", "Si", "Si", "Si", "Si", "Si", "Si", "Si", "Si", "Si", "Si", "Si", "Si", "Si", "Si", "Si", "Si", "Si", "Si", "Si", "Si", "Si", "Zr", "Si", "Si", "Si", "Zr", "Si", "Si", "Si", "Si", "Si", "Si", "Si", "Si", "Si", "Si", "Si", "Si", "W", "Zr", "Zr", "Zr", "Zr", "W", "W", "Si", "W", "Si", "Zr", "Zr", "Zr", "Zr", "W", "W", "W", "W", "W", "W", "W", "W", "W", "W", "W", "W", "Zr", "Zr", "Zr", "Zr", "W", "W", "W", "W", "Zr", "Zr", "Zr", "Zr", "W", "W", "W", "W", "W", "W", "W", "W", "W", "W", "W", "W", "Zr", "Zr", "Zr", "Zr", "W", "W", "W", "W", "Zr", "Zr", "Zr", "Zr"], "cartesian_positions_angstrom": [[5.409, 3.798, -14.382], [2.516, 3.768, -14.376], [1.075, 6.248, -14.365], [-0.324, 8.759, -14.389], [3.946, 1.311, -14.373], [6.833, 6.291, -14.337], [2.542, 8.796, -14.344], [-3.279, 8.773, -14.334], [5.39, 8.792, -14.328], [8.284, 3.768, -14.297], [-0.404, 3.771, -14.299], [9.709, 1.304, -14.278], [3.898, 6.236, -12.96], [-1.809, 6.333, -12.861], [1.024, 1.311, -12.867], [6.764, 1.276, -12.88], [-1.747, 9.647, -12.42], [1.023, 4.564, -12.253], [6.812, 4.626, -12.221], [3.918, 9.666, -12.159], [3.971, 2.971, -11.883], [1.15, 7.949, -11.908], [6.784, 7.987, -11.829], [9.639, 2.988, -11.541], [5.055, 5.406, -10.676], [-0.3, 5.855, -10.609], [3.787, 7.672, -10.628], [2.511, 0.354, -10.589], [-3.257, 5.768, -10.582], [6.589, 2.717, -10.555], [7.923, 0.505, -10.543], [1.432, 2.763, -10.49], [-0.068, 0.47, -10.5], [-1.886, 7.987, -10.087], [2.432, 5.414, -9.956], [-1.896, 3.284, -8.56], [-3.749, 6.588, -8.334], [0.031, 6.613, -8.328], [3.803, 0.064, -8.283], [5.907, 3.223, -8.314], [3.998, 6.761, -8.273], [7.712, 0.014, -8.257], [11.526, 0.075, -8.201], [1.879, 3.269, -8.181], [3.962, 4.406, -7.558], [7.81, 4.373, -7.479], [1.98, 7.759, -7.5], [5.909, 7.812, -7.5], [-0.078, 4.404, -7.465], [5.777, 1.063, -7.44], [9.596, 1.176, -7.44], [-1.903, 7.778, -7.418], [1.921, 1.086, -7.389], [7.693, 4.442, -5.104], [5.77, 7.773, -5.104], [9.616, 1.11, -5.104], [0.0, 4.442, -5.104], [-1.923, 7.773, -5.104], [1.923, 1.11, -5.104], [3.846, 4.442, -5.104], [1.923, 7.773, -5.104], [5.77, 1.11, -5.104], [-1.923, 5.552, -4.318], [-3.846, 8.883, -4.318], [0.0, 2.221, -4.318], [1.923, 5.552, -4.318], [0.0, 8.883, -4.318], [3.846, 2.221, -4.318], [5.77, 5.552, -4.318], [3.846, 8.883, -4.318], [7.693, 2.221, -4.318], [-1.923, 5.552, -1.963], [-3.846, 8.883, -1.963], [0.0, 2.221, -1.963], [1.923, 5.552, -1.963], [0.0, 8.883, -1.963], [3.846, 2.221, -1.963], [5.77, 5.552, -1.963], [3.846, 8.883, -1.963], [7.693, 2.221, -1.963], [0.0, 6.662, -1.178], [-1.923, 9.993, -1.178], [1.923, 3.331, -1.178], [3.846, 6.662, -1.178], [1.923, 9.993, -1.178], [5.77, 3.331, -1.178], [-3.846, 6.662, -1.178], [0.0, 0.0, -1.178], [-1.923, 3.331, -1.178], [0.0, 6.662, 1.178], [-1.923, 9.993, 1.178], [1.923, 3.331, 1.178], [3.846, 6.662, 1.178], [1.923, 9.993, 1.178], [5.77, 3.331, 1.178], [-3.846, 6.662, 1.178], [5.77, 9.993, 1.178], [-1.923, 3.331, 1.178], [1.923, 7.773, 1.963], [5.77, 1.11, 1.963], [3.846, 4.442, 1.963], [5.77, 7.773, 1.963], [9.616, 1.11, 1.963], [7.693, 4.442, 1.963], [-1.923, 7.773, 1.963], [1.923, 1.11, 1.963], [0.0, 4.442, 1.963], [1.923, 7.773, 4.318], [5.77, 1.11, 4.318], [3.846, 4.442, 4.318], [5.77, 7.773, 4.318], [9.616, 1.11, 4.318], [7.693, 4.442, 4.318], [-1.923, 7.773, 4.318], [1.923, 1.11, 4.318], [0.0, 4.442, 4.318], [3.846, 8.883, 5.104], [7.693, 2.221, 5.104], [5.77, 5.552, 5.104], [-3.846, 8.883, 5.104], [0.0, 2.221, 5.104], [-1.923, 5.552, 5.104], [0.0, 8.883, 5.104], [3.846, 2.221, 5.104], [1.923, 5.552, 5.104], [3.882, 8.976, 7.404], [-0.047, 8.896, 7.443], [1.899, 5.528, 7.456], [5.81, 5.507, 7.43], [-2.003, 5.506, 7.502], [7.738, 2.264, 7.502], [3.901, 2.212, 7.494], [-0.105, 2.214, 7.506], [-3.86, 8.849, 7.473], [3.876, 6.734, 7.988], [-0.049, 6.65, 8.092], [7.676, 0.003, 8.107], [1.876, 3.217, 8.215], [3.815, -0.006, 8.305], [-0.004, 0.019, 8.369], [7.647, 6.628, 8.358], [5.861, 3.309, 8.473], [-1.962, 3.353, 8.556], [3.779, 4.566, 9.601], [4.554, 7.107, 10.209], [0.113, 6.56, 10.356], [8.065, -0.07, 10.35], [-4.514, 8.235, 10.507], [1.595, 2.679, 10.572], [3.782, 0.074, 10.677], [-0.151, 0.552, 10.747], [-2.146, 3.52, 11.078], [6.146, 3.404, 11.231], [0.145, 4.308, 11.177], [5.912, 0.954, 11.165], [7.891, 5.931, 11.349], [-1.903, 7.781, 11.297], [2.582, 6.315, 11.498], [1.108, 8.355, 11.612], [3.768, 2.873, 11.566], [3.791, 8.702, 11.888], [5.182, 5.791, 12.592], [2.084, 0.892, 12.642], [7.964, 1.075, 12.856], [-0.565, 6.144, 12.952], [2.161, 4.257, 12.996], [7.931, 4.241, 13.106], [6.006, 8.522, 13.022], [-0.711, 9.363, 13.121], [10.68, 0.566, 13.101], [-0.674, 3.03, 13.719], [-3.332, 7.469, 13.776], [5.103, 2.525, 13.804], [2.184, 7.546, 13.939], [3.631, 5.038, 15.214], [3.607, 0.104, 15.222], [0.73, 0.092, 15.179], [6.51, 5.09, 15.228], [5.072, 7.552, 15.194], [2.16, 2.611, 15.209], [6.49, 0.127, 15.294], [-2.148, 5.117, 15.275], [0.798, 5.122, 15.313], [7.963, 2.654, 15.288], [9.398, 0.076, 15.263], [-0.677, 7.652, 15.36], [-0.703, 2.611, 16.812], [-3.605, 7.59, 16.83], [5.042, 2.598, 16.844], [2.179, 7.578, 16.904], [5.056, 5.93, 17.307], [7.969, 0.932, 17.333], [-0.702, 5.932, 17.361], [2.148, 0.927, 17.294], [7.931, 4.261, 17.843], [5.057, 9.257, 17.786], [2.182, 4.25, 17.842], [-0.723, 9.271, 17.862], [5.053, 4.255, 19.409], [2.174, 9.266, 19.418], [-0.704, 4.254, 19.403], [-3.607, 9.261, 19.398], [3.626, 6.753, 19.419], [6.488, 1.768, 19.413], [-2.164, 6.765, 19.412], [0.733, 1.761, 19.398], [6.488, 6.76, 19.402], [9.388, 1.761, 19.401], [0.742, 6.762, 19.429], [3.604, 1.755, 19.403], [7.926, 4.257, 20.987], [5.051, 9.25, 20.97], [2.185, 4.26, 20.99], [-0.719, 9.261, 21.004], [2.165, 7.6, 21.49], [5.045, 2.593, 21.506], [-3.589, 7.585, 21.47], [-0.714, 2.599, 21.461], [5.048, 5.906, 21.989], [7.918, 0.936, 21.988], [-0.718, 5.927, 21.948], [2.183, 0.947, 21.97]]}}], "notes_on_the_results": {"notes": ["the chemical potentials given are in the middle of the range that the two crystals allow; the search could add or remove atoms at those, as if from a reservoir, and the interface energy includes what that gained; had the two crystals been their only source, with pure elements left over, the same cells would give about 0.2 J/m², or less if those elements reacted in turn", "in all of its cells the two crystals have mixed, so the interface isn't abrupt: the barrier there is that of the mixed layer found, and not of the contact's own crystal and face, and the interface energy includes the heat of that reaction, as far as this thin cell and short search let it go"]}, "run_times": ["structure search with the learned potential PET-MAD, 3 runs (194 to 222 atoms): 798 to 1,000 s each on 16 vCPUs (AMD EPYC).", "r²SCAN relaxation in our DFT code, 3 runs (194 to 222 atoms): 241 to 338 s each on 16 vCPUs (AMD EPYC, Intel Xeon).", "r²SCAN single point in our DFT code (194 atoms): 345 s on 60 vCPUs (AMD EPYC).", "r²SCAN single point in our DFT code, 2 runs (197 to 222 atoms): 233 to 294 s each on 60 vCPUs (AMD EPYC)."]}